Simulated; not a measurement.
{"formula": "Li2PbSiSe4", "space_group": "Cm", "property": "spin–orbit splittings at the band edges", "method": {"name": "r²SCAN with spin–orbit coupling", "program": "dft", "known_error": "In our tests on 11 semiconductors with no atom heavier than tellurium, r²SCAN's split-off energies were typically 5% under the measured ones (in Carrier and Wei, arXiv:cond-mat/0403409), while its gaps are usually too narrow, and its spin splittings have had only one test against measurement (Sakano et al., arXiv:1205.3005)."}, "notes": ["The bands, and so the gap, were made self-consistent with spin–orbit coupling, with no atom moved.", "Coordinates of k are in the reciprocal axes of the conventional cell.", "The remaining notes are on the crystal's structure and ground state.", "The gap in r²SCAN is typically 20 to 30% too narrow, by our tests.", "With spin–orbit coupling a gap in r²SCAN is usually too narrow, so it needn't be nearer the real one than the gap without."], "structure": {"cell": {"a": 8.153, "b": 9.628, "c": 6.296, "beta": 129.84}, "sites": [["Li", "4b", 0, 0.2497, 0], ["Pb", "2a", 0.0249, 0, 0.5332], ["Si", "2a", 0.4956, 0, 0.4906], ["Se", "2a", 0.1455, 0, 0.098], ["Se", "2a", 0.5162, 0, 0.8688], ["Se", "4b", 0.1593, 0.3061, 0.4999]], "relaxed_in": "r²SCAN", "starting_structure": "a calculated one from the Open Quantum Materials Database"}, "values": {"r²SCAN_gap_without_the_coupling_eV": 2.05, "r²SCAN_gap_with_the_coupling_eV": 1.32, "valence_top_at": "zone-boundary point k = (1, 0, −0.5)", "conduction_bottom_at": "near k = (0.12, 0.71, −0.44)", "valence_spin_splitting_meV": 0, "valence_spin_splitting_coefficient_α_eV_Å": 0.12, "conduction_spin_splitting_meV": 740}, "ground_state": {"method": "r²SCAN", "program": "dft", "energy_above_hull_meV_per_atom": 6, "magnetic_order": "none"}, "notes_on_the_results": {"notes": ["Without the coupling, neither edge is a threefold level that lies clear of the other bands, so no split-off energy is given.", "Spins at the valence edge: the band's two branches lie within 1 meV of each other. Near the zone-boundary point k = (1, 0, −0.5) they part by 2αk, with a linear coefficient α of 0.12 eV Å roughly across [0 0 1] and next to nothing along it. The spins mix Rashba's pattern with Dresselhaus's. Their component along any one axis makes up at most 53% of their squared length, with each direction of k weighted by its splitting squared. Rashba's pattern makes up 25% of the spins' squared length, with the same weights.", "Spins at the conduction edge: the band's two branches lie 741 meV apart. The edge is a valley away from the k-points at which time reversal makes them meet, so it has no linear coefficient. Of such points the band comes nearest to the edge at the zone-boundary point k = (1, 0, −0.5), 387 meV higher, near which its branches part by 2αk, with α of 2.16 eV Å along [2 0 3], 2.02 along [0 1 0], and next to nothing at right angles to both."]}, "run_times": {"this_property": ["r²SCAN+SOC single point with band energies (8 atoms, 60 k-points, with a search for the band edges over many further k-points): 38 s on 16 vCPUs (Intel Xeon)."]}}